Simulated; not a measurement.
{"formula": "NiRhP", "space_group": "P-62m", "property": "electron–phonon coupling and superconductivity", "method": {"name": "An attempt at harmonic phonons and their coupling to the electrons by linear response in r²SCAN, without spin–orbit coupling", "program": "dft", "known_error": "In our tests, several metals that have been made had an imaginary phonon in PBEsol, and of the 48 that didn't, three had one in r²SCAN."}, "notes": ["The remaining notes are on the crystal's structure and ground state.", "A real form can lie above another if it is made at high pressure or temperature. DFT can also misrank two forms, as r²SCAN puts rutile above anatase, and hcp Co above bcc."], "caution": "The crystal's structure or ground state is in some doubt; see the notes after the results.", "structure": {"cell": {"a": 5.925, "c": 3.502}, "sites": [["Ni", "3f", 0.2589, 0, 0], ["Rh", "3g", 0.6101, 0, 0.5], ["P", "1b", 0, 0, 0.5], ["P", "2c", "1/3", "2/3", 0]], "relaxed_in": "r²SCAN", "starting_structure": "a calculated one from the Materials Project"}, "values": {"electron_phonon_coupling_lambda": null, "superconducting_temperature_K": null}, "ground_state": {"method": "r²SCAN", "program": "dft", "energy_above_hull_meV_per_atom": 71, "magnetic_order": "none"}, "notes_on_the_results": {"notes": ["No value is given. In r²SCAN it has an imaginary harmonic phonon, of 3.4i meV at q = (0.5, 0, 0) in the reciprocal axes of the cell that is given. The crystal may distort, or be held by its atoms' own motion, or the functional may be wrong. A mode this small can also come from too few k-points. In that phonon, Rh has 77% of the atoms' mean square displacement and Ni 19%. That displacement is 100% in the plane of a and b. Of the mean square motion between Rh and its nearest neighbours (P), 40% is along the bonds and the rest across them.", "The remaining notes are on the crystal's structure and ground state.", "The crystal lies 71 meV per atom above another structure of this formula, one from the Materials Project in space group P4/nmm."]}, "run_times": {"this_property": ["r²SCAN single point, 2 runs (9 atoms): 7 s (112 k-points) and 14 s (1,134 k-points) on 4 vCPUs (Intel Xeon).", "r²SCAN relaxation (9 atoms, 539 k-points, 2 steps): 18 s on 4 vCPUs (Intel Xeon).", "r²SCAN DFPT electron–phonon coupling with its ground state, Boltzmann resistivity and Eliashberg equations, stopped early after an imaginary phonon (9 atoms, 432 k-points, 16-point q-mesh): 3.1 min on 60 vCPUs (Intel Xeon).", "Together these used 3.2 vCPU-hours."]}}